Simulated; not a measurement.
{"reaction": "[Mg(OMe)2]2 → 2 Mg(OMe)2", "what": "Splitting the dimer of dimethoxomagnesium, in the gas", "ligands": {"OMe": "methoxo"}, "about": "Each species is calculated as one uncharged molecule in vacuum, in its lowest form found, whatever its form in a real solid, liquid or vapour. Molecules are chosen to fill series, and some have never been made.", "series": ["Splitting the dimer of M(OMe)2, in the gas", "Splitting the dimer of MgZ2, in the gas"], "method": {"program": "The DFT code, in Gaussian basis sets, with all electrons and scalar relativity (X2C).", "structures": "Shapes, conformers and spins were searched with the learned potential OrbMol-v2. The lowest few of each spin were then relaxed in PBE0-D3(BJ), which also gave the harmonic vibrations. That used x2c-TZVPPall on C and H, and the energies' basis on other atoms.", "energies": "Single points on those structures, each with a search for lower electronic states, in x2c-TZVPPall (quadruple zeta from K on) with added diffuse functions, and with no counterpoise correction. Open shells are unrestricted, and so is a singlet where that lowers it. Each species has the spin that is lowest in ωB97M-V, which is the main method. ωB97M(2) is a double hybrid.", "CCSD(T)": "On restricted Hartree–Fock orbitals, in x2c-TZVPPall, plus MP2's change on going to x2c-QZVPPall with added diffuse functions. Hf to Hg instead have cc-pwCVTZ-PP and cc-pwCVQZ-PP, with core potentials. The valence is correlated, with any shells just under it, and the rest is frozen. It isn't extrapolated to a complete basis.", "thermal_terms": "An ideal gas at 1 bar, of rigid rotors with PBE0-D3(BJ)'s unscaled harmonic vibrations. The entropy of modes under about 100 cm⁻¹ is damped by Grimme's formula. Only one conformer counts, so entropies and free energies of floppy molecules are rough. All the methods share these terms, and the spin–orbit shift.", "charges_and_bond_orders": "Intrinsic charges and spin populations come from the DFT code's own form of intrinsic atomic orbitals, and bond orders are Wiberg–Mayer indices in similar orbitals.", "spin_orbit_coupling": "Only degenerate radicals' first-order lowering is counted, from their PBE0 orbitals, or for a free atom from the DFT code's built-in PBE atom."}, "check_against_measurements": "This reaction counts as unchecked, as the check had too few cases like it. On 20 measured enthalpies of splitting dimers (halides of Li, Na, K, Al, Ga, In, Sn and Fe, and Al2Me6), ωB97M-V is off by a mean of 5 kJ/mol (3.1%), and passes the marks that were set beforehand.", "check_of_the_search": "Of 139 random reactions that were searched again, with 2.5 times the effort and other random starts, 0 of 263 species and 2 of 32 saddles came out over 4 kJ/mol lower. The largest fall in a barrier was 41 kJ/mol (13%). The reaction enthalpies moved by a mean of 0.1 kJ/mol (0.04%). That leaves out 1 whose repeat hadn't ended.", "products_less_reactants": {"enthalpy_at_298_K_kJ_per_mol": {"ωB97M-V": 275.2, "PBE0-D3(BJ)": 277.5, "r²SCAN-D4": 279.6, "ωB97M(2)": 279.0, "CCSD(T)": 282.3}, "agreement": "The 5 values agree on its sign. They span 7 kJ/mol, or 3% of ωB97M-V's.", "its_parts_kJ_per_mol": {"ωB97M-V electronic energy": 281.8, "spin–orbit shift": 0.0, "PBE0-D3(BJ) zero-point energy": -7.4, "heating to 298 K": 0.7}, "PBE0-D3(BJ)_entropy_at_298_K_J_per_mol_K": 146, "ωB97M-V_Gibbs_energy_at_1_bar_kJ_per_mol": {"298 K": 232, "500 K": 201, "700 K": 170}, "D3(BJ)_dispersion's_part_of_PBE0's_value_kJ_per_mol": 13.7}, "ceilings_on_the_rate": {"method": "A rough ceiling, as no path was searched: the equilibrium constant, times the rate at which the two products would rejoin if every collision of hard spheres 5 Å across did so, and at most kT/h. A barrier to rejoining, a change of spin or the need to line up makes the real rate lower, perhaps by powers of ten. It's the forward rate alone, in the high-pressure limit, so a small molecule at a reactor's pressure can be far slower, and a surface far faster. The rates aren't checked against measurements, and an error of 10 kJ/mol changes one 8-fold at 300 °C. The methods share their entropies, whose error can be tenfold too, and isn't in the spread.", "200 °C": {"log10_of_the_rate_per_s": {"ωB97M-V": -13.1, "PBE0-D3(BJ)": -13.4, "r²SCAN-D4": -13.6, "ωB97M(2)": -13.6, "CCSD(T)": -13.9}, "spread_across_methods_in_powers_of_ten": 0.8, "in_ωB97M-V": {"set_by": "the products' parting", "ΔH_kJ_per_mol": 273, "log10_of_the_prefactor_of_exp(−ΔH/RT)_per_s": 17.0}}, "300 °C": {"log10_of_the_rate_per_s": {"ωB97M-V": -7.8, "PBE0-D3(BJ)": -8.1, "r²SCAN-D4": -8.3, "ωB97M(2)": -8.2, "CCSD(T)": -8.5}, "spread_across_methods_in_powers_of_ten": 0.7, "in_ωB97M-V": {"set_by": "the products' parting", "ΔH_kJ_per_mol": 271, "log10_of_the_prefactor_of_exp(−ΔH/RT)_per_s": 16.9}}, "400 °C": {"log10_of_the_rate_per_s": {"ωB97M-V": -4.1, "PBE0-D3(BJ)": -4.3, "r²SCAN-D4": -4.5, "ωB97M(2)": -4.4, "CCSD(T)": -4.7}, "spread_across_methods_in_powers_of_ten": 0.6, "in_ωB97M-V": {"set_by": "the products' parting", "ΔH_kJ_per_mol": 270, "log10_of_the_prefactor_of_exp(−ΔH/RT)_per_s": 16.8}}}, "species": [{"species": "[Mg(OMe)2]2", "name": "dimethoxomagnesium dimer", "formula": "C4H12Mg2O4", "spin": "singlet", "starts_relaxed": {"by the learned potential": 72, "by DFT, until clearly higher": 1}, "in_PBE0-D3(BJ)": {"bonds_to_the_centre": [{"ligand": "OMe", "count": 2, "distances_Å": {"Mg–O": 1.769}, "bond_order": 0.3, "relaxed_force_constant_N_per_m": 340, "ligand's_intrinsic_charge_e": -0.87}, {"ligand": "OMe", "count": 2, "binds": "bridging", "distances_Å": {"Mg–O": [1.932, 1.932]}, "sum_of_those_bonds'_orders": 0.35, "ligand's_intrinsic_charge_e": -0.83}], "angles_degrees": {"O–Mg–O": [84, 137, 138]}, "distance_between_the_centres_Å": 2.864, "bond_order_between_the_centres": 0.0, "centre's_charge_e": {"intrinsic": 1.7, "Bader": 1.76}, "dipole_moment_D": 0.13, "highest_filled_level_eV": -6.7, "orbital_gap_eV": 5.74, "zero_point_energy_kJ_per_mol": 439.2, "entropy_at_298_K_J_per_mol_K": 574, "strongest_harmonic_infrared_bands_[cm⁻¹,km/mol]": [[681, 302], [1140, 497], [1276, 831], [2952, 369], [2994, 308]], "atoms_Å": "Mg 0.000 0.000 0.000; C 2.409 -1.779 0.950; O 1.356 -1.003 0.536; H 2.978 -2.189 0.103; H 2.077 -2.636 1.555; H 3.122 -1.212 1.567; C -0.278 2.774 1.247; O -0.700 1.763 0.368; H -0.367 3.762 0.784; H 0.768 2.635 1.535; H -0.879 2.779 2.162; Mg -2.165 1.652 -0.886; C -4.513 3.467 -1.917; O -3.483 2.681 -1.466; H -5.095 2.971 -2.709; H -5.221 3.721 -1.114; H -4.153 4.418 -2.336; C -1.900 -1.133 -2.115; O -1.473 -0.117 -1.245; H -2.534 -1.859 -1.595; H -2.478 -0.722 -2.948; H -1.048 -1.676 -2.537"}}, {"species": "Mg(OMe)2", "name": "dimethoxomagnesium", "formula": "C2H6MgO2", "spin": "singlet", "starts_relaxed": {"by the learned potential": 32, "by DFT, until clearly higher": 1}, "in_PBE0-D3(BJ)": {"bonds_to_the_centre": [{"ligand": "OMe", "count": 2, "distances_Å": {"Mg–O": 1.756}, "bond_order": 0.3, "relaxed_force_constant_N_per_m": 367, "ligand's_intrinsic_charge_e": -0.88}], "angles_degrees": {"O–Mg–O": [180]}, "centre's_charge_e": {"intrinsic": 1.76, "Bader": 1.77}, "dipole_moment_D": 0.0, "highest_filled_level_eV": -7.08, "orbital_gap_eV": 5.99, "zero_point_energy_kJ_per_mol": 215.9, "entropy_at_298_K_J_per_mol_K": 360, "strongest_harmonic_infrared_bands_[cm⁻¹,km/mol]": [[163, 212], [759, 50], [1292, 806], [2966, 301], [3016, 272]], "atoms_Å": "Mg 0.000 0.000 0.000; C 2.349 -1.813 -1.004; O 1.318 -1.016 -0.562; H 2.229 -2.086 -2.061; H 3.322 -1.311 -0.909; H 2.413 -2.750 -0.434; C -2.350 1.814 0.997; O -1.318 1.016 0.560; H -2.094 2.881 0.938; H -3.260 1.667 0.399; H -2.614 1.603 2.043"}}], "notes_on_the_results": {"remarks": ["The dimer is bridged by 2 OMe."]}, "run_times": ["search over shapes, conformers and spins, with the learned potential OrbMol-v2, 2 runs (11 to 22 atoms): 57 to 437 s each on 4 vCPUs (AMD EPYC).", "PBE0-D3(BJ) relaxations and vibrations, in the DFT code (22 atoms): 212 s on 8 vCPUs (AMD EPYC).", "single points in four functionals, with PBE0's charges and bond orders, in the DFT code (22 atoms): 134 s on 8 vCPUs (AMD EPYC).", "PBE0-D3(BJ) relaxations and vibrations, in the DFT code (11 atoms): 62 s on 4 vCPUs (AMD EPYC).", "single points in four functionals, with PBE0's charges and bond orders, in the DFT code (11 atoms): 51 s on 4 vCPUs (AMD EPYC).", "CCSD(T) in a triple-zeta basis, and MP2 in a quadruple-zeta one, in the DFT code (22 atoms): 32 s on one H200.", "CCSD(T) in a triple-zeta basis, and MP2 in a quadruple-zeta one, in the DFT code (11 atoms): 44 s on 8 vCPUs (AMD EPYC)."]}